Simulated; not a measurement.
{"formula": "MgS2O6·6H2O", "space_group": "P-1", "property": "orbital make-up of the electronic states", "method": {"name": "r²SCAN+rVV10, with Löwdin's projections of the states", "program": "our DFT code", "known_error": "In our tests on 61 crystals, our DFT code and VASP agreed within 0.05 eV on a centre and 1 point on a share nine times in ten, but another choice of orbitals often changes a share by 10 to 60% of itself, and typically moves a centre by 0.1 eV, or by 0.3 for an early metal's d and 0.7 for a metal's p."}, "notes": ["Our DFT code projects the states on free atoms' orbitals, made orthogonal by Löwdin's method, and our own script averages over energy, so counts and shares are approximate.", "A shell's centre is the mean energy of the middle 80% of its filled states, over all its element's atoms, and its marks are the means around their 10% and 90% points. Its count includes its share of the bonds, so a formally empty shell has one too.", "Energies are from the valence-band top, and states are counted down to −12 eV. A shell may have gaps between its marks, so its centre is a mean and needn't be a level. Weight in a distant band can pull a mark far out, and the centre too.", "The shares of the highest filled and the lowest empty state are means over any states that are degenerate with them. Those within 0.3 eV can differ, since a flatter band nearby can outweigh that state.", "The remaining notes are on the crystal's structure and ground state.", "In a crystal of molecules, the gap in r²SCAN+rVV10 was typically 35 to 45% narrower than by G₀W₀ in our tests."], "caution": "Some of these results are doubtful; see the notes after them.", "values": {"filled_shells": {"H 1s": {"electrons_per_atom": 0.3, "centre_eV": -6.41, "lower_mark_eV": -7.5, "upper_mark_eV": -3.7}, "S 3p": {"electrons_per_atom": 1.8, "centre_eV": -6.23, "lower_mark_eV": -10.8, "upper_mark_eV": -2.8}, "O 2p": {"electrons_per_atom": 5.0, "centre_eV": -2.88, "lower_mark_eV": -6.7, "upper_mark_eV": -0.5}}, "shares_within_0.3_eV_of_the_valence_band_top_percent": {"O 2p": 90, "S 3p": 3, "the rest": 7}, "shares_within_0.3_eV_of_the_conduction_band_bottom_percent": {"H 1s": 24, "O 2p": 17, "S 3p": 12, "the rest": 46}, "shares_of_the_highest_filled_state_percent": {"O 2p": 79, "S 3p": 7, "the rest": 14}, "shares_of_the_lowest_empty_state_percent": {"H 1s": 30, "O 2p": 13, "S 3p": 10, "the rest": 48}}, "structure": {"cell": {"a": 6.362, "b": 6.75, "c": 6.672, "alpha": 101.43, "beta": 95.63, "gamma": 94.6}, "sites": [["Mg", "1a", 0, 0, 0], ["H", "2i", 0.0741, 0.4096, 0.1752], ["H", "2i", 0.1687, 0.6649, 0.8356], ["H", "2i", 0.1969, 0.8438, 0.3007], ["H", "2i", 0.1964, 0.0763, 0.3944], ["H", "2i", 0.3004, 0.1431, 0.8066], ["H", "2i", 0.4018, 0.1576, 0.0308], ["S", "2i", 0.4933, 0.4546, 0.6455], ["O", "2i", 0.0347, 0.7018, 0.8837], ["O", "2i", 0.1325, 0.9662, 0.2834], ["O", "2i", 0.2963, 0.0778, 0.9239], ["O", "2i", 0.2936, 0.5982, 0.2994], ["O", "2i", 0.3291, 0.2831, 0.6026], ["O", "2i", 0.4365, 0.6335, 0.7832]], "relaxed_in": "r²SCAN+rVV10", "starting_structure": "a measured one from the Crystallography Open Database"}, "ground_state": {"method": "r²SCAN+rVV10", "program": "our DFT code", "energy_above_hull_meV_per_atom": 32, "magnetic_order": "none"}, "notes_on_the_results": {"notes": ["What a shell has below the lowest energy that is counted, as in the 2s bands of N, O and F, is left out, so its count can be short. That limit may run through a band here, so the marks and centres of S 3p may depend on it.", "The rest of the states lies in shells that aren't named, such as most elements' outer s, or in no orbital, as between the atoms. At the conduction-band bottom it is so large that the named shells are a poor description. Most metals' empty p shells aren't projected on, so their neighbours' counts and shares take in part of that weight."]}, "run_times": {"this_property": ["Our DFT code, r²SCAN+rVV10 single point with density of states (27 atoms, 4×4×4 k-mesh, 9×9×9 k-mesh for the density of states): 59 s on 16 vCPUs (AMD EPYC)."]}}